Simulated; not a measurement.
{"formula": "SnB4S7", "space_group": "Pmn2_1", "property": "piezoelectric response", "method": {"name": "r²SCAN, from the Berry phases and stresses of strained cells, the Born charges and the vibrations at Γ, at 0 K", "program": "dft", "known_error": "In our tests of r²SCAN on three crystals like wurtzite, d₃₃ was 2 to 20% from the measured one, and a soft crystal's coefficients, or those whose electrons' and atoms' parts largely cancel, can be much further off."}, "notes": ["The coefficients are the independent ones of one domain, in Voigt's notation, with x along a and y in the plane of a and b. e is for a held strain, and d for a free crystal. Both change sign in the inverted crystal.", "The values leave out spin–orbit coupling.", "The remaining notes are on the crystal's structure and ground state.", "The gap in r²SCAN is typically 20 to 30% too narrow, by our tests."], "structure": {"cell": {"a": 13.354, "b": 5.501, "c": 5.324}, "sites": [["Sn", "2a", 0, 0.1231, 0], ["B", "4b", 0.1255, 0.6624, 0.2742], ["B", "4b", 0.2485, 0.1706, 0.2949], ["S", "2a", 0, 0.8109, 0.3895], ["S", "4b", 0.1277, 0.3321, 0.3823], ["S", "4b", 0.128, 0.7092, 0.9178], ["S", "4b", 0.2388, 0.8371, 0.4182]], "relaxed_in": "r²SCAN", "starting_structure": "a calculated one from the Alexandria database"}, "values": {"largest_longitudinal_e_C_per_m2": 0.48, "largest_longitudinal_d_pC_per_N": 3.7, "largest_shear_d_pC_per_N": 6.3, "size_of_hydrostatic_d_pC_per_N": 5.6, "largest_longitudinal_g_mV_m_per_N": 33.7, "largest_thickness_coupling_k2_percent": 1.7, "largest_shear_thickness_coupling_k2_percent": 1.4, "largest_clamped_film_e31f_C_per_m2": 0.22, "largest_harvesting_figure_GPa": 0.45, "e_C_per_m2": {"e15": 0.05, "e24": 0.26, "e31": 0.27, "e32": 0.25, "e33": 0.48}, "d_pC_per_N": {"d15": 1.0, "d24": 6.3, "d31": 1.5, "d32": 1.1, "d33": 3.0}, "elastic_constants_GPa": {"C11": 116, "C12": 30.6, "C13": 18.8, "C22": 152, "C23": 9.3, "C33": 149, "C44": 41.9, "C55": 51.0, "C66": 59.0}}, "ground_state": {"method": "r²SCAN", "program": "dft", "energy_above_hull_meV_per_atom": 16, "magnetic_order": "none"}, "notes_on_the_results": {"notes": ["The longitudinal e is largest in size along (x, y, z) = (0.00, 0.33, 0.94), at +0.48 C/m². Of that, +0.12 comes from the electrons with the atoms held, and +0.36 from the atoms' shifts.", "A plate's most nearly longitudinal thickness vibration has a coupling k² of up to 1.7%, with the plate's normal along (x, y, z) = (0.00, 0.56, 0.83). Along it, the static permittivity with the cell held is 11.9, and the stiffness against stretching is 125 GPa. A shear thickness vibration's k² is up to 1.4%, with the normal along b. Its motion is along (x, y, z) = (0.00, 0.00, 1.00), with an e of 0.26 C/m² in size and a stiffness at zero field of 41.9 GPa. The static permittivity along that normal is 13.3.", "In a film that its substrate holds in the plane, the transverse coefficient e₃₁,f, which is the charge on its faces for a stretch in the plane, is up to 0.22 C/m² in size, with the film's normal along c. With that normal, e₃₁,f is +0.22 C/m² for a stretch along (x, y, z) = (0.00, 1.00, 0.00), against +0.21 for one across that. Of the +0.22, −0.13 comes from the electrons with the atoms held, and +0.35 from the atoms' shifts. The harvesting figure e₃₁,f²/ε is up to 0.45 GPa, with the normal along c, where the film's relative permittivity is 11.5.", "In size, the largest longitudinal d is 3.7 pC/N, along (x, y, z) = (0.00, 0.67, 0.75). The largest voltage coefficient g of a plate with electrodes on its faces, which is d over the free crystal's permittivity, both along its normal, is 33.7 mV m/N, along (x, y, z) = (0.00, 0.61, 0.79). The largest shear coefficient of any cut is 6.3 pC/N in size, with the field along b, and the shear in a plane that contains the field. The hydrostatic coefficient, which is the polarisation that an equal pressure on all sides gives, is 5.6 pC/N in size. For a field along the polar axis, in whichever sense gives the larger result, the least of the three principal strain coefficients is 1.1 pC/N, so the crystal swells in every direction."]}, "run_times": {"this_property": ["r²SCAN DFPT Γ-point phonons, permittivity and Born charges with their ground state (24 atoms, 36 k-points, further k-points of its own for the field's response): 2.0 min on 16 vCPUs (Intel Xeon).", "r²SCAN single point with Berry-phase polarisation, 7 runs (24 atoms, 50 k-points): 28 to 40 s each on 4 vCPUs (Intel Xeon), summing to 3.8 min.", "Together these used 48 vCPU-minutes."]}}